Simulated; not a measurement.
{"formula": "MnGaF5·2H2O", "space_group": "Imma", "property": "relaxed structure and formation energy", "method": {"name": "r²SCAN+U (U = 1.7 eV on Mn)", "program": "dft", "known_error": "On oxides and halides with a U in our tests, it missed measured formation enthalpies by 0.03 eV per atom and volumes by 1% on average. Its competing phases and elements may have used any of our builds. Put on one zero, their energies agreed within 0.13 meV per atom in nine of ten, but about one magnetic run in fifty ended in another state."}, "notes": ["A learned potential took the relaxation's first steps, and DFT finished it. No distortion of lower symmetry was looked for, except any that an order of spins or orbitals brings, so the crystal may be unstable against one.", "The hull is built from a list of measured and predicted phases of these elements, in the same method. Most of those were relaxed by a learned potential and then loosely by DFT, which in a few left the potential's cell as it was.", "The energies of the metals with a U, and of O₂, F₂ and Cl₂, each have a shift that is fitted to measured formation enthalpies.", "In our tests on fluorides of Cr and Co, the method favoured the metal's higher valence by about 0.2 eV per metal atom, which bears on the energy above the hull.", "The formation energy leaves out zero-point energy, which matters with so much hydrogen.", "A label such as F1 counts that element's sites, in the structure's order.", "Our list of phases has no other structure of this formula, so none was compared.", "In our tests on five chlorides and bromides, the gap in r²SCAN with a U was up to 1.5 eV too narrow. We have tested no fluoride, whose gap may be several eV too narrow.", "r²SCAN+U can choose the wrong magnetic order, or give one to a crystal that really has none."], "values": {"formation_energy_eV_per_atom": -2.103, "energy_above_hull_meV_per_atom": 0, "band_gap_eV": 3.86, "gap_is_direct": false, "least_direct_gap_eV": 3.88, "density_g_per_cm3": 3.18, "volume_Å3_per_atom": 10.27, "magnetic_order": "antiferromagnetic", "kind_of_order_is_decided_in_this_method": true, "net_moment_μB_per_formula_unit": 0.0, "dimensions_of_bonding": 3, "is_polar": false, "nearest_neighbours_Å": {"O–H": 0.97, "H–F": 1.8, "Ga–F": 1.88, "Mn–F": 2.14}, "neighbours": {"Mn": "4 F at 2.14 Å and 2 O at 2.14 Å [MnF₄O₂ octahedron, angles 82 to 98°]", "Ga": "6 F (4 at 1.88 and 2 at 1.93 Å) [GaF₆ octahedron]", "O": "2 H at 0.97 Å (106° apart) and 1 Mn at 2.14 Å", "H": "1 O at 0.97 Å, facing 1 F at 1.80 Å (O–H···F 176°)", "F1": "2 Ga at 1.93 Å (154° apart)", "F2": "1 H at 1.80 Å (bonded to another atom), 1 Ga at 1.88 Å and 1 Mn at 2.14 Å (Ga–F–Mn 132°)"}, "shortest_distances_of_other_pairs_Å": {"Mn–Ga": 3.67, "Ga–Ga": 3.76}, "lowest_mixture_of_other_formulas": [{"formula": "GaF3·3H2O", "space_group": "R3m", "share_of_atoms": 0.667, "formation_energy_eV_per_atom": -1.679, "structure_is_by_analogy": true}, {"formula": "MnF2", "space_group": "P4_2/mnm", "share_of_atoms": 0.231, "formation_energy_eV_per_atom": -2.953, "structure_is_from": "the Materials Project"}, {"formula": "GaF3", "space_group": "R-3c", "share_of_atoms": 0.103, "formation_energy_eV_per_atom": -2.918, "structure_is_from": "the Materials Project"}], "energy_above_that_mixture_meV_per_atom": -2}, "structure": {"cell": {"a": 7.515, "b": 10.771, "c": 6.6}, "sites": [["Mn", "4a", 0, 0, 0], ["Ga", "4c", 0.25, 0.25, 0.25], ["O", "8h", 0, 0.072, 0.6971], ["H", "16j", 0.1031, 0.0928, 0.6149], ["F", "4e", 0, 0.25, 0.3152], ["F", "16j", 0.2145, 0.1263, 0.0535]], "relaxed_in": "r²SCAN+U (U = 1.7 eV on Mn)", "before_relaxation": {"source": "a calculated one from the Materials Project", "space_group": "Imma", "cell": {"a": 7.64, "b": 10.975, "c": 6.665}, "sites": [["Mn", "4a", 0, 0, 0], ["Ga", "4c", 0.25, 0.25, 0.25], ["O", "8h", 0, 0.077, 0.7004], ["H", "16j", 0.1028, 0.097, 0.6178], ["F", "4e", 0, 0.25, 0.3149], ["F", "16j", 0.215, 0.1263, 0.0524]]}}, "notes_on_the_results": {"notes": ["The lowest orders that were compared lie within 1 meV per magnetic atom of each other, so in this method the crystal would order only below about 10 K, if at all, unless other pairs of spins couple more strongly.", "Through its 2 O and 4 F, Mn shares corners with 4 Ga. Through its 6 F, Ga shares corners with 4 Mn and 2 Ga (Ga–F–Ga 154°).", "The formation energy is relative to Mn's fitted energy, α-Ga, O₂'s fitted energy, H₂ molecules and F₂'s fitted energy.", "The relaxed crystal is itself among the listed phases, one from the Materials Project, and the Materials Project or the COD lists a sample in its space group.", "Occupations of the d shells' natural orbitals, out of 1 for each spin, with U = 1.7 eV on Mn: Mn, majority 1.00 × 3, 0.99 × 2 and minority 0.07, 0.06, 0.03, 0.02, 0.01.", "The band gap is indirect, from the zone-boundary point k = (0.5, 0.5, 0) to Γ. The least direct gap lies at Γ. Here k is in the reciprocal axes of the conventional cell."]}, "run_times": {"relaxation_and_ground_state": ["The learned potential PET-OMat, first guess at the structure, which DFT may not use (26 atoms): 11 s on 4 vCPUs (AMD EPYC).", "r²SCAN+U single point, 4 runs (26 atoms, spin-polarised): from 12 s (45 k-points, light settings) to 20 s (48 k-points, light settings) on 4 vCPUs (AMD EPYC), summing to 69 s.", "r²SCAN+U single point, 9 runs (spin-polarised): from 8 s (26 atoms, 45 k-points, light settings) to 21 s (52 atoms, 24 k-points, light settings) on 16 vCPUs (AMD EPYC), summing to 1.9 min.", "r²SCAN+U relaxation (26 atoms, 45 k-points, spin-polarised, 7 steps): 16 s on 16 vCPUs (AMD EPYC).", "r²SCAN+U single point with band energies, 2 runs (26 atoms, 144 k-points, spin-polarised): 22 s (bands at 57 k-points) and 24 s (bands at 78 k-points) on 16 vCPUs (AMD EPYC).", "Together these used 53 vCPU-minutes."]}}